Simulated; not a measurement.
{"formula": "Ta2MnPd8", "space_group": "C2/m", "property": "altermagnetism and spin splitting", "method": {"name": "r²SCAN", "program": "dft", "known_error": "Its classing of a given order agreed with a second analysis for all 137 antiferromagnets in our tests, so it is as sure as the calculated order and structure."}, "notes": ["The values leave out spin–orbit coupling.", "The remaining notes are on the crystal's structure and ground state.", "r²SCAN can give a metal moments that are too large, or that the real one lacks, and can choose the wrong order."], "structure": {"cell": {"a": 13.978, "b": 3.973, "c": 6.397, "beta": 107.21}, "sites": [["Ta", "4i", 0.2792, 0, 0.3388], ["Mn", "2a", 0, 0, 0], ["Pd", "4i", 0.0998, 0, 0.4566], ["Pd", "4i", 0.1797, 0, 0.9131], ["Pd", "4i", 0.3557, 0, 0.8027], ["Pd", "4i", 0.4568, 0, 0.2712]], "relaxed_in": "r²SCAN", "starting_structure": "a calculated one from the Alexandria database"}, "values": {"is_altermagnet": false, "largest_spin_moment_within_a_sphere_μB": 4.22}, "ground_state": {"method": "r²SCAN", "program": "dft", "energy_above_hull_meV_per_atom": 93, "magnetic_order": "antiferromagnetic"}, "notes_on_the_results": {"notes": ["In the calculated order, spins are parallel out to 3.97 Å, and opposed in all of the Mn–Mn pairs at 6.40 Å and in none at 7.27 Å. The real crystal's pattern can be another.", "It isn't an altermagnet, since a translation takes one spin's atoms to the other's, which makes the two spins' bands the same at every k-point. None of the orders that were searched is one."]}}